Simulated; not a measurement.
{"formula": "Cu2MgSiSe4", "space_group": "Pmn2_1", "property": "band gap's change with temperature", "method": {"name": "the non-adiabatic theory of Allen, Heine and Cardona, with r²SCAN's electrons and harmonic phonons from displaced atoms in a supercell, and a learned potential's thermal expansion", "program": "VASP 6.6.1, with our DFT code for the Born charges, the electronic permittivity and the expansion's effect on the gap; UPET 0.3.1 for the learned potentials; phonopy 4.13.0 to test the phonons; and our own scripts for the force constants, the longest polar waves, Fröhlich's estimate and the expansion", "known_error": "In our tests on tetrahedral group IV, III–V and II–VI semiconductors, 12 slopes near 300 K were typically 12% off measurement, mostly too gentle, and 15 zero-point shifts 40% off (most against the values in Miglio et al., arXiv:2011.12765), mostly too large in size, but other crystals may err far more: in LiH the method missed nearly all of the gap's measured fall from 0 to 300 K."}, "notes": ["Each shift, and each change of the cell, is from the static crystal, whose atoms are at rest. A band edge's shift is positive upward in energy. The edges' wave vectors are the ground state's, and a real or warm crystal may order its valleys otherwise. Excitons, spin–orbit coupling and the phonons' anharmonicity are left out.", "The thermal expansion is by the quasi-harmonic approximation to first order, in the learned potential PET-OMAD, on a structure that the potential relaxed and DFT didn't. Its strains are put on the cell that is given, and DFT gives their effect on the gap.", "Such potentials' expansions are typically 10 to 20% off measurement, and sometimes far more, and they often err on which axis expands more.", "The phonons were calculated in one supercell, of 64 atoms and with one wave vector for its electrons, and interpolated to a mesh of 10×12×12, with a correction for longer polar waves.", "The interpolation has the atoms' dipoles but not their quadrupoles, which overstates the piezoelectric coupling to sound, and can steepen the gap's fall by a few hundredths of a meV/K.", "The real gap of some compounds of Cu widens with warming. If this is such a crystal, even the slope's sign may be wrong. After our tests, and with our DFT code, this method gave PbTe +0.03 meV/K in all and −0.08 at a fixed lattice, against a measured +0.3 to +0.5 (quoted in arXiv:1809.02643).", "Fröhlich's binding, αħω, is what the field of the polar phonons alone would give a carrier at its band edge, and is only for comparison. Its mass is the square of the mean of √m over directions and over the edge's bands, a polar phonon's energy from the edge.", "The gap at 300 K is the ground state's gap plus the shift, so it has that gap's error.", "The remaining notes are on the crystal's structure and ground state.", "r²SCAN puts Cu's and Ag's filled d levels too high, so such a compound's gap is typically 0.6 to 1.1 eV too narrow, and can close."], "values": {"slope_at_300_K_meV_per_K": -0.33, "zero_point_shift_meV": -83, "shift_at_300_K_meV": -142, "change_from_0_to_300_K_meV": -59, "band_gap_at_300_K_in_r²SCAN_eV": 1.2, "by_vibrations_at_a_fixed_lattice": {"slope_at_300_K_meV_per_K": -0.23, "zero_point_shift_meV": -58, "shift_at_300_K_meV": -102}, "by_thermal_expansion": {"slope_at_300_K_meV_per_K": -0.1, "zero_point_shift_meV": -25, "shift_at_300_K_meV": -41}, "valence_edge_at_a_fixed_lattice": {"at": "Γ", "slope_at_300_K_meV_per_K": 0.02, "zero_point_shift_meV": 23, "shift_at_300_K_meV": 22}, "conduction_edge_at_a_fixed_lattice": {"at": "Γ", "slope_at_300_K_meV_per_K": -0.21, "zero_point_shift_meV": -36, "shift_at_300_K_meV": -80}, "frohlich_coupling": {"hole": 0.57, "electron": 0.25}, "frohlich_binding_meV": {"hole": 20, "electron": 9}, "frohlich_mass_m_e": {"hole": 0.92, "electron": 0.17}, "mean_electronic_permittivity": 7.0, "mean_static_permittivity": 9.0, "mean_polar_phonon_meV": 36, "mean_phonon_meV": 22, "rms_displacement_along_one_axis_pm": {"Mg": {"0 K": 6.2, "300 K": 12.2}, "Si": {"0 K": 4.8, "300 K": 9.1}, "Cu": {"0 K": 5.4, "300 K": 13.2}, "Se": {"0 K": 4.3, "300 K": 10.1}}, "volume_change_in_a_learned_potential_percent": {"0 K": 0.51, "300 K": 0.85}, "axes_change_at_300_K_in_a_learned_potential_percent": {"a": 0.37, "b": 0.16, "c": 0.33}}, "structure": {"cell": {"a": 7.955, "b": 6.782, "c": 6.514}, "sites": [["Cu", "4b", 0.2475, 0.1769, 0], ["Mg", "2a", 0, 0.3461, 0.4891], ["Si", "2a", 0, 0.6764, 0.9915], ["Se", "2a", 0, 0.3532, 0.887], ["Se", "2a", 0, 0.6966, 0.3441], ["Se", "4b", 0.2315, 0.8408, 0.8679]], "relaxed_in": "r²SCAN", "starting_structure": "a measured one from the Crystallography Open Database"}, "ground_state": {"method": "r²SCAN", "program": "our DFT code", "energy_above_hull_meV_per_atom": 14, "band_gap_eV": 1.34, "magnetic_order": "none"}, "notes_on_the_results": {"notes": ["A second learned potential, PET-MAD, gives its own expansion, likewise of a structure that it relaxed, which moves the gap by −23 meV at 0 K and −41 meV at 300 K, with a slope of −0.106 meV/K.", "Halving that mesh moves the shifts at 0 and 300 K by 8 and 3 meV, and the slope by 0.03 meV/K.", "In VASP's runs for the vibrations, the gap between the wave vectors of the ground state's edges is 1.34 eV before any shift."]}, "run_times": {"this_property": ["Our DFT code, r²SCAN single point, 8 runs (16 atoms): from 24 s to 74 s (both of those: 120 k-points) on 4 vCPUs, summing to 6.6 min.", "Our DFT code, r²SCAN DFPT permittivity and Born charges with their ground state (16 atoms, 72 k-points, 800-point k-mesh for the field's response in a reduced basis): 11 min on 16 vCPUs (Intel Xeon).", "The learned potential PET-OMAD, relaxation, and quasi-harmonic phonons in supercells (16-atom unit cell): 2.4 min on 4 vCPUs (Intel Xeon).", "Our DFT code, r²SCAN single point with band energies, 7 runs (16 atoms, 36 k-points, bands at 46 k-points): 22 to 48 s each on 16 vCPUs, summing to 4.0 min.", "The learned potential PET-MAD, relaxation, and quasi-harmonic phonons in supercells (16-atom unit cell): 3.4 min on 4 vCPUs (AMD EPYC)."]}}